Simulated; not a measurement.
{"formula": "HfVSi", "space_group": "P4/nmm", "property": "surface energy and work function", "of": {"face": "(1 0 1)", "terminations": ["Hf, with Hf at 0.72 Å beneath it as cut", "V, with 2 Si at 0.81 Å beneath it as cut"]}, "method": {"name": "r²SCAN on a slab", "program": "dft", "known_error": "In our r²SCAN tests, work functions were 0.2 eV too low on average and up to 0.7 (37 faces of 16 crystals), and five elements' mean surface energies within 21% of measurement; compounds' are untested."}, "notes": ["The surface stress is rough: in our test on one face of a metal, it went from 0.8 to 1.9 N/m with the mesh and the thickness.", "The cut breaks 17.1 Hf–Si (2.70 to 2.80 Å), 13.7 Hf–Hf (3.26 to 3.65 Å), 13.7 Hf–V (3.16 Å), 6.8 V–Si (2.54 Å) and 6.8 V–V (2.58 Å) bonds per nm², for the two new faces together.", "The slab's two sides differ, so its energy and stress are their means, and any pair of numbers is in the order of the terminations.", "The slab is bare and stoichiometric. A learned potential (PET-OMat) chose its cut and starting positions, from which r²SCAN relaxed it, with its middle held. A reconstruction may have been missed, and no other thickness was tried.", "The values leave out spin–orbit coupling."], "caution": "The crystal's structure or ground state is in some doubt; see the notes after the results.", "values": {"mean_surface_energy_J_per_m2": 2.9, "work_function_eV": [3.72, 3.98], "mean_tensile_surface_stress_averaged_over_directions_N_per_m": 1.6, "outer_atoms_move_out_from_slab_middle_A": [{"Hf": -0.16}, {"V": -0.24}]}, "structure": {"origin_choice": 2, "cell": {"a": 3.645, "c": 7.151}, "sites": [["Hf", "2c", 0.25, 0.25, 0.3607], ["V", "2a", 0.75, 0.25, 0], ["Si", "2c", 0.25, 0.25, 0.753]], "relaxed_in": "r²SCAN", "starting_structure": "a calculated one from the Materials Project", "slab": {"atoms": 30, "thickness_A": 16.2, "surface_cell": {"a": 3.65, "b": 8.03, "gamma": 90.0}}}, "ground_state": {"method": "r²SCAN", "program": "dft", "energy_above_hull_meV_per_atom": 0, "magnetic_order": "none"}, "notes_on_the_results": {"notes": ["Another cut of this face gives 3.01 J/m², as the mean of its two sides.", "The remaining notes are on the crystal's structure and ground state.", "Learned potentials relaxed some other structures of this formula and put them higher, and DFT didn't calculate them, so one may still be lower."]}, "run_times": {"this_property": ["The learned potential PET-OMat, first guess at the structure, which DFT may not use (6 atoms): 7 s on 4 vCPUs (AMD EPYC).", "The learned potential PET-OMat, screening and relaxations of candidate slabs, 3 runs (at most 112 atoms): from 40 s (1 face) to 2.0 min (12 faces) on 16 vCPUs (AMD EPYC), summing to 3.4 min.", "r²SCAN relaxation in a fixed cell, 4 runs (cell with vacuum): from 9 s (12 atoms, 100 k-points, 5 steps) to 5.1 min (60 atoms, 30 k-points, 6 steps) on 16 vCPUs (AMD EPYC), summing to 7.2 min.", "r²SCAN single point, 4 runs: from 16 s (6 atoms, 2,250 k-points) to 32 s (6 atoms, 2,100 k-points) on 4 vCPUs (AMD EPYC), summing to 96 s.", "r²SCAN single point, 4 runs: from 23 s (12 atoms, 1,200 k-points) to 4.2 min (60 atoms, 60 k-points, cell with vacuum) on 16 vCPUs (AMD EPYC), summing to 6.4 min.", "Together these used 4.6 vCPU-hours.", "These runs were for 4 cuts of its faces together."]}}